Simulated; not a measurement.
{"series": "Guests put into the same voids of amorphous TiB₂, in which only the guest changes", "guest": "Au", "host": "amorphous TiB₂", "what": "One extra Au atom, put in turn into each cell's roomiest void and the roomiest that lies 4.5 Å or more from that, and the lowest way that was found out of the place in which it comes to rest. That can be the site of a host atom, which it has pushed away. These are single hops, often uphill or with neighbours moving too, and not a path across the film.", "method": "Plane-wave PAW DFT in our DFT code, in neutral cells at the host's own lattice, with a Gaussian smearing of 0.1 eV and no vibrational terms. r²SCAN relaxed the atoms to about 0.025 eV/Å, and ran climbing-image elastic bands to 0.06, at the one k-point (¼, ¼, ¼) and without the program's default test that a top has only one unstable direction. Its energies are single points with a search for lower electronic states, on a shifted 2×2×2 mesh, with a smooth cutoff centred on 510 eV, and are extrapolated to no smearing. PBEsol and RPBE have the same structures, scaled to the host's volume in that functional, with no relaxation or search of their own, so a very low barrier can come out negative. They start from r²SCAN's state, or for a foreign guest from V to Ni afresh, with a moment on it.", "search": "The learned potential PET-MAD-S 1.6 let the guest fall, up to six times, to any lower state that it found within 2 Å or behind a barrier under 0.3 eV. It then pulled it in up to 16 directions until it rested in a well 2 Å or more away, and relaxed up to six of those paths. r²SCAN ran up to four of the lowest. From r²SCAN's start, another learned potential then made bands to up to 32 points around the guest, and r²SCAN ran up to three of the lowest. Where r²SCAN met a lower start, both searches proposed again from there, for up to six rounds in all. r²SCAN's lowest band from the last start that moves the guest 1.8 Å or more is given, with any that ends in a well preferred. In 1 of the voids a like guest's result pointed to a much lower path or site, so its path, or its whole structure with this guest in its place, was tried too, with more rounds from any lower start. ", "definitions": "The solution energy is the cell's with the guest, less the host's and that of an atom of the guest's element. Where the host relaxed to a lower state once the guest was taken out, that state is the reference (host_settled_by_eV). The barrier is the path's top over its start, and the top over the element is the sum of those two. Any settling of the glass along the path counts in its top and end. An element's reference is its crystal, relaxed in each functional: face-centred cubic Au. A rate is (kT/h) exp(−barrier/kT), with that prefactor assumed, for a guest that is already at the start. It ignores the hop back, and so is no rate of diffusion. Neighbours lie within 0.45 Å of the sum of the two covalent radii. Charges and volumes are Bader's, and are null where the program warned of unstable basins at or beside the guest, and for Be, whose charges proved erratic. Moments are Hirshfeld's, and in a host that is otherwise no magnet a small one on the cell alone may be an artefact. atoms_near lists those within 3.6 Å of the guest, by their x, y and z from it in Å. band is at the one k-point, and gives each image's distance of the guest from its start in Å, and its energy in eV. Of the other bands, an unfinished one was usually stopped as too high, so its top is no saddle, and one to no well ends under 0.05 eV below its top. band's_warnings are the program's own codes. estimated_change_at_a_relaxed_volume_eV comes from the pressures and the bulk modulus, and isn't included in any value.", "lab_check": "This missed its check. It rests on three loose measurements of Cu's activation energy, with a mark of 25% on average. The last probably includes the energy of solution, and our mean top over the element is 58% under it. We found no value that we could use for amorphous Ta–N, Ta–Si–N, Ti–Si–N, W–N or a carbide. In 32 scored cases in metallic glasses the same barrier was on average 53% off, and too low in all. So these single hops' barriers and rates shouldn't be taken for those of long-range diffusion. No solution energy was checked.", "known_errors": "Sites differ, so in nitrides and carbides a case's mean solution energy has a standard error of about 0.24 eV (34% of its typical size), and its mean barrier one of 0.23 eV (18%). In other hosts those are 0.16 eV (26%) and 0.18 eV (16%). A missed path leaves a barrier too high, and a missed site leaves a solution energy too high and usually its barrier too low. A settling of the glass that no run exposed counts as binding, and leaves a solution energy too low. The later rounds of the search lowered the first round's top by over 0.1 eV in 161 of 791 voids. In 5% of hops the motion across the top is chiefly the host's, so the barrier of the guest's own step may differ. In 15 cases, a search twice as hard from another seed moved 90 solution energies by a mean of 0.24 eV (31% of their mean size): 22 down and 14 up by over 0.1 eV, and at worst by 2.0. It moved 88 barriers by a mean of 0.29 eV (22% of their mean size): 22 down and 24 up by over 0.1 eV, and at worst by 2.5. It moved those 15 cases' mean barriers by a mean of 0.16 eV (12% of their mean size). Going from the one k-point to the mesh moved 1309 barriers of voids and vacancies by a mean of 0.05 eV (5% of their mean size), and a 3×3×3 mesh then moved 16 voids' barriers by a mean of 0.02 eV (1% of their mean size). VASP's r²SCAN, on the same structures, differed from 23 barriers by a mean of 0.005 eV (0.5% of their mean size). The test of a top's order left 13 voids' barriers unchanged, 12 of them in metallic glasses. Three more, in trial cells of nitrides, gave no comparison, as the repeat found a lower start. No larger cell was tried.", "the_host": {"cells": "3 periodic cells with no surface, chosen from four or five for a low energy and no strong Bragg peak, though so small a cell can be partly ordered or demixed. Learned potentials quenched them from the melt (NEP89, under 1 GPa, at about 100 and 500 K/ps). The learned PET-MAD-S 1.6 annealed each briefly and kept whichever of 450 or more local disturbances, swaps of unlike atoms among them, lowered it, and r²SCAN relaxed it to about zero stress. Such a glass can still settle further, and a deposited film can be more porous, less pure or crystalline.", "atoms_in_a_cell": {"B": 80, "Ti": 40}, "in_r²SCAN_without_spin": {"density_g_cm3": 4.17, "one_cell's_rough_bulk_modulus_GPa": 210, "states_at_the_Fermi_level_per_eV_and_atom": 0.28, "mean_Bader_charges_e": {"B": -0.72, "Ti": 1.43}}}, "over_the_voids": {"solution_energy_eV": {"count": 6, "mean": {"PBEsol": 0.45, "RPBE": 0.75}, "r²SCAN's_range": [-0.65, 1.96], "r²SCAN's_standard_error": 0.44, "methods'_agreement_beyond_0.05_eV": {"on_each_member's_sign": {"agree": 6, "disagree": 0}, "on_each_pair's_order": {"agree": 14, "disagree": 1}}}, "barrier_eV": {"count": 6, "mean": {"r²SCAN": 2.43, "PBEsol": 2.53, "RPBE": 2.33}, "r²SCAN's_range": [3.5], "r²SCAN's_standard_error": 0.28, "methods'_agreement_beyond_0.05_eV": {"on_each_member's_sign": {"agree": 6, "disagree": 0}, "on_each_pair's_order": {"agree": 14, "disagree": 0, "too_close_to_tell": 1}}}, "top_over_the_element_eV": {"count": 6, "mean": {"r²SCAN": 3.22, "PBEsol": 2.98, "RPBE": 3.08}, "r²SCAN's_range": [2.23, 4.7], "r²SCAN's_standard_error": 0.36, "methods'_agreement_beyond_0.05_eV": {"on_each_member's_sign": {"agree": 6, "disagree": 0}, "on_each_pair's_order": {"agree": 14, "disagree": 0, "too_close_to_tell": 1}}}}, "voids": [{"cell": 1, "took_the_site_of_a_host_atom": "B", "doubts": ["Some of these results are doubtful; see the notes after them."], "barrier_eV": {"r²SCAN": 2.6, "PBEsol": 2.8, "RPBE": 2.46}, "end_over_start_eV": {"r²SCAN": 2.06, "PBEsol": 2.44, "RPBE": 2.01}, "log10_of_the_hop's_rate_per_s": {"100 °C": {"r²SCAN": -22.2, "PBEsol": -24.9, "RPBE": -20.3, "spread": 4.6}, "400 °C": {"r²SCAN": -6.3, "PBEsol": -7.8, "RPBE": -5.2, "spread": 2.6}}, "host_settled_by_eV": {"r²SCAN": 1.45}, "in_r²SCAN": {"start's_distance_from_the_void_Å": 1.0, "at_the_start": {"neighbours": {"B": {"count": 8, "shortest_Å": 2.32, "mean_Å": 2.45}, "Ti": {"count": 7, "shortest_Å": 2.72, "mean_Å": 3.04}}, "charge_e": -0.48, "volume_Å³": 18.5, "moment_μB": 0.0}, "host_atoms_displaced_over_1_Å_at_the_start": {"B": 5, "Ti": 1}, "rise_in_the_cell's_pressure_on_insertion_GPa": 0.97, "estimated_change_at_a_relaxed_volume_eV": {"solution_energy": -0.03, "barrier": -0.14}, "at_the_top": {"neighbours": {"B": {"count": 3, "shortest_Å": 2.17, "mean_Å": 2.32}, "Ti": {"count": 5, "shortest_Å": 2.72, "mean_Å": 2.82}}, "charge_e": -0.59, "volume_Å³": 19.7, "moment_μB": 0.0}, "moving_most_across_the_top": "the guest", "at_the_end": {"neighbours": {"B": {"count": 3, "shortest_Å": 2.12, "mean_Å": 2.25}, "Ti": {"count": 7, "shortest_Å": 2.66, "mean_Å": 2.94}}, "charge_e": -0.94, "volume_Å³": 21.9, "moment_μB": 0.0}, "jump_Å": 2.48, "neighbours_left_behind": 11, "other_atoms_that_moved_over_1_Å": ["B 2.5"], "band": [[0.0, 0.0], [0.1, 0.51], [0.1, 1.36], [0.1, 2.1], [0.1, 2.12], [0.1, 2.33], [0.5, 2.42], [1.0, 2.63], [1.5, 2.32], [2.0, 2.14], [2.5, 2.02]], "other_bands'_tops_eV": ["3.59 (unfinished)", "4.52 (unfinished)", "4.82 (unfinished)"], "moved_with_spin": false, "rise_in_the_cell's_pressure_from_start_to_top_GPa": 1.72}, "notes_on_the_results": {"doubts": ["The host settled by 1.4 eV around this guest, so its cell is no longer quite the one that other guests met."]}}, {"cell": 1, "doubts": ["Some of these results are doubtful; see the notes after them."], "solution_energy_eV": {"r²SCAN": -0.65, "PBEsol": -1.07, "RPBE": -0.63}, "barrier_eV": {"r²SCAN": 3.5, "PBEsol": 3.25, "RPBE": 3.24}, "top_over_the_element_eV": {"r²SCAN": 2.85, "PBEsol": 2.18, "RPBE": 2.62}, "end_over_start_eV": {"r²SCAN": 2.16, "RPBE": 1.98}, "log10_of_the_hop's_rate_per_s": {"100 °C": {"r²SCAN": -34.4, "PBEsol": -31.0, "RPBE": -30.9, "spread": 3.5}, "400 °C": {"r²SCAN": -13.1, "PBEsol": -11.2, "RPBE": -11.1, "spread": 2.0}}, "host_settled_by_eV": {"r²SCAN": 4.01}, "in_r²SCAN": {"start's_distance_from_the_void_Å": 0.7, "at_the_start": {"neighbours": {"B": {"count": 4, "shortest_Å": 2.18, "mean_Å": 2.27}, "Ti": {"count": 6, "shortest_Å": 2.76, "mean_Å": 3.0}}, "charge_e": -0.6, "volume_Å³": 21.1, "moment_μB": 0.0, "cell's_moment_μB": 0.8}, "host_atoms_displaced_over_1_Å_at_the_start": {"B": 16, "Ti": 4}, "rise_in_the_cell's_pressure_on_insertion_GPa": 0.92, "estimated_change_at_a_relaxed_volume_eV": {"solution_energy": -0.08, "barrier": -0.08}, "at_the_top": {"neighbours": {"B": {"count": 5, "shortest_Å": 2.07, "mean_Å": 2.31}, "Ti": {"count": 4, "shortest_Å": 2.5, "mean_Å": 2.76}}, "charge_e": -0.68, "volume_Å³": 19.5, "moment_μB": 0.0}, "moving_most_across_the_top": "the guest", "at_the_end": {"neighbours": {"B": {"count": 7, "shortest_Å": 2.19, "mean_Å": 2.33}, "Ti": {"count": 7, "shortest_Å": 2.76, "mean_Å": 2.98}}, "charge_e": -0.61, "volume_Å³": 18.0, "moment_μB": 0.0, "cell's_moment_μB": 0.6}, "jump_Å": 2.8, "neighbours_left_behind": 7, "other_atoms_that_moved_over_1_Å": ["B 2.8", "B 2.4"], "band": [[0.0, 0.0], [0.8, 0.95], [1.4, 1.08], [1.6, 1.54], [1.5, 2.44], [1.1, 3.0], [0.3, 2.15], [0.9, 3.58], [1.8, 2.6], [2.8, 1.61], [2.8, 2.25]], "band's_warnings": ["neb_end_point"], "other_bands'_tops_eV": ["3.58", "5.98", "5.20 (unfinished)", "5.49 (unfinished)", "5.66 (unfinished)"], "moved_with_spin": false, "rise_in_the_cell's_pressure_from_start_to_top_GPa": 0.71}, "notes_on_the_results": {"doubts": ["The host settled by 4.0 eV around this guest, so its cell is no longer quite the one that other guests met."]}}, {"cell": 2, "solution_energy_eV": {"r²SCAN": 1.05, "PBEsol": 0.68, "RPBE": 1.0}, "end_over_start_eV": {"PBEsol": 2.1}, "log10_of_the_hop's_rate_per_s": {"100 °C": {"r²SCAN": -18.3, "PBEsol": -17.8, "RPBE": -17.2, "spread": 1.1}, "400 °C": {"r²SCAN": -4.1, "PBEsol": -3.8, "RPBE": -3.5, "spread": 0.6}}, "in_r²SCAN": {"start's_distance_from_the_void_Å": 0.3, "at_the_start": {"neighbours": {"B": {"count": 6, "shortest_Å": 2.32, "mean_Å": 2.47}, "Ti": {"count": 4, "shortest_Å": 2.52, "mean_Å": 2.67}}, "charge_e": -0.56, "volume_Å³": 18.8, "moment_μB": 0.0}, "host_atoms_displaced_over_1_Å_at_the_start": {}, "rise_in_the_cell's_pressure_on_insertion_GPa": 1.98, "estimated_change_at_a_relaxed_volume_eV": {"solution_energy": -0.06, "barrier": -0.1}, "at_the_top": {"neighbours": {"B": {"count": 4, "shortest_Å": 2.09, "mean_Å": 2.2}, "Ti": {"count": 5, "shortest_Å": 2.41, "mean_Å": 2.67}}, "charge_e": -1.12, "volume_Å³": 20.1, "moment_μB": 0.0}, "moving_most_across_the_top": "the guest", "at_the_end": {"neighbours": {"B": {"count": 4, "shortest_Å": 2.11, "mean_Å": 2.19}, "Ti": {"count": 7, "shortest_Å": 2.5, "mean_Å": 2.83}}, "charge_e": -0.98, "volume_Å³": 19.1, "moment_μB": 0.0, "cell's_moment_μB": 0.5}, "jump_Å": 3.52, "neighbours_left_behind": 9, "other_atoms_that_moved_over_1_Å": ["Ti 1.3", "B 1.0"], "band": [[0.0, 0.0], [0.6, 0.49], [1.3, 1.04], [1.8, 0.42], [2.0, 0.34], [2.1, 0.62], [2.4, 1.77], [2.9, 2.35], [3.2, 2.17], [3.5, 1.99], [3.5, 1.89]], "other_bands'_tops_eV": ["3.62", "4.03 (unfinished)"], "moved_with_spin": false, "rise_in_the_cell's_pressure_from_start_to_top_GPa": 1.16}}, {"cell": 2, "doubts": ["Some of these results are doubtful; see the notes after them."], "barrier_eV": {"PBEsol": 1.67, "RPBE": 1.58}, "end_over_start_eV": {"PBEsol": 0.89}, "log10_of_the_hop's_rate_per_s": {"100 °C": {"r²SCAN": -9.0, "PBEsol": -9.7, "RPBE": -8.5, "spread": 1.2}, "400 °C": {"r²SCAN": 1.0, "PBEsol": 0.6, "RPBE": 1.3, "spread": 0.7}}, "host_settled_by_eV": {"r²SCAN": 0.53}, "in_r²SCAN": {"start's_distance_from_the_void_Å": 1.7, "at_the_start": {"neighbours": {"B": {"count": 3, "shortest_Å": 2.19, "mean_Å": 2.28}, "Ti": {"count": 4, "shortest_Å": 2.5, "mean_Å": 2.72}}, "charge_e": -0.64, "volume_Å³": 19.0, "moment_μB": 0.0}, "host_atoms_displaced_over_1_Å_at_the_start": {"B": 1}, "rise_in_the_cell's_pressure_on_insertion_GPa": 1.96, "estimated_change_at_a_relaxed_volume_eV": {"solution_energy": 0.0, "barrier": -0.06}, "at_the_top": {"neighbours": {"B": {"count": 5, "shortest_Å": 2.12, "mean_Å": 2.29}, "Ti": {"count": 5, "shortest_Å": 2.64, "mean_Å": 2.77}}, "charge_e": -0.87, "volume_Å³": 19.6, "moment_μB": 0.0}, "moving_most_across_the_top": "Ti, 2.7 Å from the guest", "at_the_end": {"neighbours": {"B": {"count": 6, "shortest_Å": 2.26, "mean_Å": 2.39}, "Ti": {"count": 5, "shortest_Å": 2.59, "mean_Å": 2.71}}, "charge_e": -0.94, "volume_Å³": 19.1, "moment_μB": 0.0}, "jump_Å": 2.9, "neighbours_left_behind": 5, "other_atoms_that_moved_over_1_Å": ["B 1.7", "Ti 1.1"], "band": [[0.0, 0.0], [0.8, 0.47], [1.2, 0.98], [1.8, 1.64], [2.5, 1.68], [3.0], [3.3, 1.76], [3.5, 1.79], [3.6, 1.41], [3.2, 1.5], [2.9, 1.27]], "other_bands'_tops_eV": ["2.85 (unfinished)", "3.19 (unfinished)", "3.26 (unfinished)", "3.48 (unfinished)"], "moved_with_spin": false, "rise_in_the_cell's_pressure_from_start_to_top_GPa": 1.19}, "notes_on_the_results": {"doubts": ["The host settled by 0.5 eV around this guest, so its cell is no longer quite the one that other guests met."]}}, {"cell": 3, "doubts": ["Some of these results are doubtful; see the notes after them."], "solution_energy_eV": {"r²SCAN": 1.78, "RPBE": 1.77}, "barrier_eV": {"r²SCAN": 1.83, "PBEsol": 1.92, "RPBE": 1.78}, "top_over_the_element_eV": {"r²SCAN": 3.61, "PBEsol": 3.73, "RPBE": 3.55}, "end_over_start_eV": {"r²SCAN": 1.82, "PBEsol": 1.78, "RPBE": 1.77}, "log10_of_the_hop's_rate_per_s": {"100 °C": {"r²SCAN": -11.9, "PBEsol": -13.0, "RPBE": -11.1, "spread": 1.9}, "400 °C": {"r²SCAN": -0.6, "PBEsol": -1.2, "RPBE": -0.2, "spread": 1.0}}, "in_r²SCAN": {"start's_distance_from_the_void_Å": 1.6, "at_the_start": {"neighbours": {"B": {"count": 4, "shortest_Å": 2.08, "mean_Å": 2.16}, "Ti": {"count": 7, "shortest_Å": 2.48, "mean_Å": 2.91}}, "charge_e": -0.91, "volume_Å³": 19.1, "moment_μB": 0.0}, "host_atoms_displaced_over_1_Å_at_the_start": {"Ti": 1}, "rise_in_the_cell's_pressure_on_insertion_GPa": 4.28, "estimated_change_at_a_relaxed_volume_eV": {"solution_energy": -0.31, "barrier": -0.13}, "at_the_top": {"neighbours": {"B": {"count": 4, "shortest_Å": 2.14, "mean_Å": 2.31}, "Ti": {"count": 4, "shortest_Å": 2.47, "mean_Å": 2.52}}, "charge_e": -0.78, "volume_Å³": 18.2, "moment_μB": 0.0}, "moving_most_across_the_top": "Ti, 2.6 Å from the guest", "at_the_end": {"neighbours": {"B": {"count": 5, "shortest_Å": 2.13, "mean_Å": 2.35}, "Ti": {"count": 4, "shortest_Å": 2.43, "mean_Å": 2.53}}, "charge_e": -0.79, "volume_Å³": 17.4, "moment_μB": 0.0}, "jump_Å": 2.31, "neighbours_left_behind": 6, "other_atoms_that_moved_over_1_Å": ["Ti 1.6", "Ti 1.2"], "band": [[0.0, 0.0], [0.0, 0.07], [0.2, 0.42], [0.5, 0.87], [1.1, 1.51], [1.8, 1.64], [2.1, 1.74], [2.3, 1.63]], "other_bands'_tops_eV": ["1.74", "1.74", "2.18 (unfinished)", "2.31 (unfinished)", "2.36 (unfinished)"], "moved_with_spin": false, "rise_in_the_cell's_pressure_from_start_to_top_GPa": 0.86}, "notes_on_the_results": {"doubts": ["The end lies under 0.05 eV below the top, on the band or in the single points, so the guest may fall straight back."]}}, {"cell": 3, "took_the_site_of_a_host_atom": "B", "solution_energy_eV": {"r²SCAN": 1.96, "PBEsol": 1.6}, "barrier_eV": {"r²SCAN": 2.74, "PBEsol": 3.3, "RPBE": 2.71}, "top_over_the_element_eV": {"r²SCAN": 4.7, "PBEsol": 4.9, "RPBE": 4.52}, "end_over_start_eV": {"r²SCAN": 2.65, "PBEsol": 3.28, "RPBE": 2.64}, "log10_of_the_hop's_rate_per_s": {"100 °C": {"r²SCAN": -24.1, "PBEsol": -31.6, "RPBE": -23.7, "spread": 7.9}, "400 °C": {"r²SCAN": -7.4, "PBEsol": -11.5, "RPBE": -7.1, "spread": 4.4}}, "in_r²SCAN": {"start's_distance_from_the_void_Å": 1.1, "at_the_start": {"neighbours": {"B": {"count": 6, "shortest_Å": 2.17, "mean_Å": 2.33}, "Ti": {"count": 6, "shortest_Å": 2.73, "mean_Å": 2.84}}, "charge_e": -0.68, "volume_Å³": 17.6, "moment_μB": 0.0}, "host_atoms_displaced_over_1_Å_at_the_start": {"B": 3}, "rise_in_the_cell's_pressure_on_insertion_GPa": 3.26, "estimated_change_at_a_relaxed_volume_eV": {"solution_energy": -0.18, "barrier": -0.46}, "at_the_top": {"neighbours": {"B": {"count": 5, "shortest_Å": 2.12, "mean_Å": 2.31}, "Ti": {"count": 6, "shortest_Å": 2.62, "mean_Å": 2.84}}, "charge_e": -0.81, "volume_Å³": 19.6, "moment_μB": 0.0}, "moving_most_across_the_top": "the guest", "at_the_end": {"neighbours": {"B": {"count": 5, "shortest_Å": 2.12, "mean_Å": 2.31}, "Ti": {"count": 7, "shortest_Å": 2.6, "mean_Å": 2.88}}, "charge_e": -0.89, "volume_Å³": 19.7, "moment_μB": 0.0}, "jump_Å": 2.47, "neighbours_left_behind": 7, "other_atoms_that_moved_over_1_Å": ["B 1.9"], "band": [[0.0, 0.0], [0.0, 0.25], [0.1, 0.73], [0.5, 1.57], [1.1, 2.38], [1.6, 2.09], [1.7, 2.12], [1.8, 2.48], [2.1, 2.67], [2.5, 2.61]], "other_bands'_tops_eV": ["3.86 (unfinished)", "4.88 (unfinished)", "3.48 (unfinished)"], "moved_with_spin": false, "rise_in_the_cell's_pressure_from_start_to_top_GPa": 2.93}}], "run_times": ["a search for paths on the learned potential PET-MAD-S 1.6 (121 atoms): 4,865 s on 16 vCPUs (Intel Xeon).", "r²SCAN relaxations and elastic bands in our DFT code, for a guest in a void, 18 runs (121 atoms): 14 to 111 s each on one H100.", "searches for saddles and their ends with a learned potential, and not DFT, 9 runs (121 atoms): 19 to 104 s each on one shared H100.", "searches for lower electronic states, and single points in r²SCAN, PBEsol and RPBE, in our DFT code, 10 runs (120 to 121 atoms): 22 to 101 s each on one H100.", "a search for paths on the learned potential PET-MAD-S 1.6, 2 runs (121 atoms): 1,730 to 1,838 s each on 4 vCPUs (AMD EPYC).", "r²SCAN relaxation of an element's crystal in our DFT code (1 atoms): 7 s on 8 vCPUs (AMD EPYC).", "PBEsol relaxation of an element's crystal in our DFT code (1 atoms): 7 s on 8 vCPUs (AMD EPYC).", "RPBE relaxation of an element's crystal in our DFT code (1 atoms): 7 s on 8 vCPUs (AMD EPYC).", "searches for lower electronic states, and single points in r²SCAN, PBEsol and RPBE, in our DFT code, 2 runs (120 atoms): 23 to 28 s each on one H200."]}